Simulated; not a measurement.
{"formula": "Cu3TaTe2S2", "space_group": "Cmm2", "property": "refractive index and optical absorption", "method": {"name": "r²SCAN by independent particles, moved to HSE06's gap, without excitons, local fields, phonons or spin–orbit coupling", "program": "dft", "known_error": "In our tests on 54 crystals with direct gaps over 1.2 eV, it missed the refractive index measured below the gap by 3% on average, while Abbe numbers were about a quarter too high, and absorption near the edge was often only half the measured."}, "notes": ["If p, d or f levels of Te form a band edge, spin–orbit coupling mixes them, which can brighten a weak or forbidden transition, though not one that parity forbids, and can shrink the spread between polarisations.", "The onsets share the error of HSE06's gap. In our tests on nine compounds of Cu with an early transition metal, HSE06 was usually too wide, by 0.3 eV on average, and in two such oxides of Ag it was within 0.25.", "Coordinates of k are in the reciprocal axes of the conventional cell.", "The remaining notes are on the crystal's structure and ground state.", "r²SCAN puts Cu's and Ag's filled d levels too high, so such a compound's gap is typically 0.6 to 1.1 eV too narrow, and can close."], "values": {"refractive_index_at_long_wavelengths": 2.75, "electronic_permittivity": 7.58, "refractive_index_at_589_nm": 3.09, "refractive_index_at_589_nm_by_polarisation": {"along a": 3.27, "along b": 2.97, "along c": 3.02}, "birefringence_at_long_wavelengths": 0.188, "birefringence_at_589_nm": 0.298, "abbe_number": null, "onset_of_direct_absorption_at_1_per_μm_eV": 2.61, "onset_above_band_gap_eV": 0.67, "onset_of_direct_absorption_at_10_per_μm_eV": 2.85, "direct_absorption_at_589_nm_per_μm": 0, "efficiency_of_an_ideal_solar_cell_0.5_μm_thick_by_direct_absorption_percent": 7.8}, "structure": {"cell": {"a": 7.975, "b": 8.298, "c": 5.691}, "sites": [["Cu", "2a", 0, 0, 0], ["Cu", "4c", 0.25, 0.25, 0.4702], ["Ta", "2a", 0, 0, 0.4893], ["Te", "4d", 0.2724, 0, 0.7524], ["S", "4e", 0, 0.2257, 0.2532]], "relaxed_in": "r²SCAN", "starting_structure": "a calculated one, made by putting other elements into a structure from the Materials Project or the Crystallography Open Database and relaxing it with the learned potential PET-OMat"}, "ground_state": {"method": "r²SCAN", "program": "dft", "energy_above_hull_meV_per_atom": 5, "magnetic_order": "none"}, "notes_on_the_results": {"notes": ["Every transition is moved up by 0.62 eV, which makes the least direct gap 2.46 eV, as in HSE06. The band gap in HSE06 is 1.94 eV, and without phonons nothing is absorbed between the two.", "The transition across r²SCAN's least direct gap, at the zone-boundary point k = (0, 0, 0.5), is weak: its Kane energy 2|p|²/m is 0.06 eV, as a mean over polarisations (0.00 along a, 0.19 along b and 0.00 along c). The first transition at that point whose mean Kane energy is 1 eV or more lies 1.02 eV higher.", "Some polarisation reaches 1 per μm at 2.56 eV, and at 2.75 eV all of them do, a spread of 0.19 eV. By axis, it is first reached at 2.61 eV along a, 2.56 eV along b and 2.75 eV along c.", "Up to 9 eV, the mean ε₂, smoothed, has peaks of 11 at 3.9 eV, 6.9 at 5.2 eV and 7.1 at 7.7 eV.", "The mean index rises by 0.4461 from 656 to 486 nm, for an Abbe number of 4.7, which doesn't count, since the crystal absorbs at or near those wavelengths.", "Sunlight (AM1.5G) offers 15.9 mA/cm² above the band gap of 1.94 eV, of which a film 500 nm thick on a mirror, with no reflection at its front, absorbs 5.3 by direct transitions. With only the radiative loss of a perfect absorber with that gap, a film's efficiency would be 7.8%. With so indirect a gap a real film also absorbs with a phonon's help, as silicon does, and could be far more efficient.", "Spin–orbit coupling, which is left out, narrows the band gap by 0.08 eV, but hardly changes the least direct one."]}, "run_times": {"this_property": ["HSE06 single point with band energies (8 atoms, 108 k-points, bands at 6 k-points): 32 s on 16 vCPUs (AMD EPYC).", "r²SCAN single point with independent-particle optics, 2 runs (8 atoms, 96 k-points): 23 s (1 k-point for the optics, 20 empty bands) and 5.2 min (41 empty bands) on 4 vCPUs (AMD EPYC).", "Together these used 31 vCPU-minutes."]}}